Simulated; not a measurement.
{"formula": "Na2ZrGe2O7", "space_group": "P-1", "property": "elastic stiffness", "method": {"name": "r²SCAN, from the stresses under strains of about 1% with the atoms relaxed, at 0 K", "program": "dft", "known_error": "In our tests of r²SCAN on semiconductors and insulators without moments, the bulk modulus was typically 6% from the measured one (167 crystals), and the shear modulus 4%, mostly too high (57)."}, "notes": ["The constants are the independent ones, in Voigt's notation, with x along a and y in the plane of a and b.", "The first three moduli are a polycrystal's, as Hill's means of Reuss's and Voigt's bounds, and they give the sound speeds and the Debye temperature. The hydrostatic bulk modulus is a single crystal's, in the limit of zero pressure. The minimum conductivity is Cahill's estimate of what vibrations alone would carry in the same solid fully disordered, at high temperature, and isn't the crystal's.", "An elastically stable crystal can still have unstable vibrations.", "The remaining notes are on the crystal's structure and ground state.", "The gap in r²SCAN is typically 20 to 30% too narrow, by our tests."], "values": {"bulk_modulus_GPa": 79.9, "shear_modulus_GPa": 37.6, "young_modulus_GPa": 97.5, "poisson_ratio": 0.3, "elastically_stable": true, "elastic_constants_GPa": {"C11": 165, "C12": 67.2, "C13": 40.3, "C22": 121, "C23": 44.5, "C33": 139, "C44": 35.1, "C55": 35.9, "C66": 47.5, "C14": -11.0, "C15": -1.5, "C16": -5.9, "C24": 3.6, "C25": 5.4, "C26": 0.7, "C34": -2.0, "C35": 4.0, "C36": -7.4, "C45": 5.5, "C46": 17.7, "C56": -10.0}, "density_g_per_cm3": 4.06, "hydrostatic_bulk_modulus_GPa": 78.9, "bulk_modulus_bounds_GPa": [78.9, 81.0], "shear_modulus_bounds_GPa": [33.3, 41.9], "universal_anisotropy_index": 1.3, "bulk_over_shear_modulus": 2.13, "young_moduli_along_x_y_z_GPa": [121, 85.1, 119], "linear_compressibilities_along_x_y_z_per_TPa": [2.93, 4.88, 4.87], "longitudinal_sound_speed_km_per_s": 5.66, "transverse_sound_speed_km_per_s": 3.04, "mean_sound_speed_km_per_s": 3.4, "debye_temperature_K": 425, "minimum_lattice_thermal_conductivity_W_per_m_K": 1.2}, "structure": {"cell": {"a": 5.641, "b": 6.65, "c": 9.157, "alpha": 70.23, "beta": 89.02, "gamma": 87.21}, "sites": [["Na", "2i", 0.2255, 0.4085, 0.1192], ["Na", "2i", 0.2699, 0.1571, 0.5055], ["Zr", "2i", 0.2678, 0.8014, 0.2771], ["Ge", "2i", 0.1977, 0.5529, 0.6644], ["Ge", "2i", 0.2755, 0.8536, 0.8561], ["O", "2i", 0.0471, 0.0202, 0.7532], ["O", "2i", 0.1021, 0.504, 0.3409], ["O", "2i", 0.2149, 0.5928, 0.8493], ["O", "2i", 0.2517, 0.7906, 0.5142], ["O", "2i", 0.2793, 0.7969, 0.0545], ["O", "2i", 0.4026, 0.3504, 0.6693], ["O", "2i", 0.4461, 0.0905, 0.2301]], "relaxed_in": "r²SCAN", "starting_structure": "a calculated one from the Materials Project"}, "ground_state": {"method": "r²SCAN", "program": "dft", "energy_above_hull_meV_per_atom": 0, "magnetic_order": "none"}, "run_times": {"this_property": ["r²SCAN relaxation in a fixed cell for the elastic constants, 7 runs (24 atoms, 72 k-points): from 29 s to 38 s (both of those: 6 steps) on 16 vCPUs (AMD EPYC), summing to 3.9 min.", "r²SCAN relaxation in a fixed cell for the elastic constants, 6 runs (24 atoms, 72 k-points): from 43 s (4 steps) to 3.6 min (5 steps) on 4 vCPUs, summing to 8.5 min.", "Together these used 97 vCPU-minutes."]}}